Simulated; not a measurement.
{"formula": "Li2Al2CrSbO8", "space_group": "Cm", "property": "effective masses", "method": {"name": "r²SCAN+U without spin–orbit coupling or phonons, as the bare bands' conductivity masses, averaged over each edge's carriers at 300 K", "program": "The DFT code and BoltzTraP2 26.3.1"}, "notes": ["A carrier's mass is the harmonic mean over directions.", "The distance to the next band is the least at one k-point, among the states within 0.1 eV of the edge.", "The moments are held in their order, which a real crystal may have lost at 300 K. Another order, even of nearly the same energy, can halve or double a heavy mass.", "Values are capped at 50 mₑ. A heavier mass is only rough, and the interpolation's noise can make it far too light.", "These masses can depend strongly on the U, and with the same U two codes differed by a quarter in one of our tests. Real carriers in such a crystal may hop as small polarons, which are left out.", "The remaining notes are on the crystal's structure and ground state.", "In our tests on oxides, the gap in r²SCAN with a U missed measured ones by 0.5 eV on average, and was about as often too wide as too narrow.", "r²SCAN+U can choose the wrong magnetic order, or give one to a crystal that really has none."], "caution": "Some of these results are doubtful; see the notes after them.", "values": {"electron_mass_mₑ": 0.71, "electron_masses_by_direction_mₑ": {"at 12° from the normal to the ab plane": 0.83, "across that direction": 0.67}, "electron_density_of_states_mass_mₑ": 0.68, "effective_density_of_conduction_states_at_300_K_per_cm3": 1.4e+19, "distance_to_the_next_conduction_band_of_its_spin_eV": 0.28, "hole_mass_mₑ": 6.0, "hole_masses_by_direction_mₑ": {"along b": 2.0, "at 8° from the normal to the bc plane": "over 50", "at 8° from c": "over 50"}, "hole_density_of_states_mass_mₑ": 12, "effective_density_of_valence_states_at_300_K_per_cm3": 1e+21, "distance_to_the_next_valence_band_of_its_spin_eV": 0.0}, "structure": {"cell": {"a": 9.923, "b": 5.726, "c": 9.446, "beta": 90.2}, "sites": [["Li", "2a", 0, 0, 0], ["Li", "2a", 0.0045, 0, 0.4954], ["Li", "2a", 0.3341, 0, 0.4135], ["Li", "2a", 0.6694, 0, 0.9189], ["Al", "2a", 0.1719, 0, 0.7236], ["Al", "2a", 0.8311, 0, 0.2243], ["Al", "4b", 0.0857, 0.2547, 0.2242], ["Cr", "4b", 0.4179, 0.2439, 0.7237], ["Sb", "2a", 0.3331, 0, 0.9994], ["Sb", "2a", 0.6694, 0, 0.494], ["O", "2a", 0.0013, 0, 0.3074], ["O", "2a", 0.0116, 0, 0.8152], ["O", "2a", 0.1643, 0, 0.1109], ["O", "2a", 0.3264, 0, 0.6184], ["O", "2a", 0.486, 0, 0.8568], ["O", "2a", 0.5185, 0, 0.3493], ["O", "2a", 0.667, 0, 0.125], ["O", "2a", 0.8404, 0, 0.6019], ["O", "4b", 0.0883, 0.2445, 0.6067], ["O", "4b", 0.2426, 0.2758, 0.3477], ["O", "4b", 0.2589, 0.2236, 0.8518], ["O", "4b", 0.4183, 0.2542, 0.1113]], "relaxed_in": "r²SCAN+U (U = 1 eV on Cr)", "starting_structure": "a calculated one from the Materials Project"}, "ground_state": {"method": "r²SCAN+U", "program": "dft", "energy_above_hull_meV_per_atom": 0, "magnetic_order": "antiferromagnetic"}, "notes_on_the_results": {"notes": ["Holes: 2.02 mₑ along b, 140 at 8° from the normal to the bc plane and 600 at 8° from c, with a harmonic mean of 5.96. Their density-of-states mass, with all bands and valleys, is 11.8 mₑ. At the edge's own wavevector, the next band of its spin lies 0.01 eV lower. Among the states within 0.1 eV of the edge, that vertical distance falls to zero.", "The magnetic cell is twice as large as the crystal's primitive cell. That folds the bands, so the next band can be the same one, brought from another wavevector."], "on_the_method": {"known_error": "We have no test on magnets or on bands as narrow as its holes', whose masses depend strongly on the functional and the U, and whose real carriers often hop as small polarons."}}, "run_times": {"this_property": ["r²SCAN+U single point with band energies, 7 runs (56 atoms, 96 k-points, spin-polarised): from 99 s (bands at 36 k-points) to 6.5 min (bands at 160 k-points) on 16 vCPUs, summing to 29 min.", "BoltzTraP2, band interpolation and Boltzmann transport (56 atoms, 18 bands, 309 irreducible k-points): 5 s on 4 vCPUs (AMD EPYC).", "Together these used 7.7 vCPU-hours."]}}